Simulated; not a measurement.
{"formula": "NiCrTeO6", "space_group": "P-31c", "property": "relaxed structure and formation energy", "method": {"name": "r²SCAN+U (U = 2.4 eV on Ni and 1 eV on Cr)", "program": "dft", "known_error": "On oxides and halides with a U in our tests, it missed measured formation enthalpies by 0.03 eV per atom and volumes by 1% on average. Its competing phases and elements may have used one too. Put on one zero, their energies agreed within 0.13 meV per atom in nine of ten, but about one magnetic run in fifty ended in another state."}, "notes": ["A learned potential took the relaxation's first steps, and DFT finished it. No distortion of lower symmetry was looked for, except any that an order of spins or orbitals brings, so the crystal may be unstable against one.", "The values with spin–orbit coupling rest on a further run, with no atom moved and the spins started along c. All the others leave it out.", "The hull is built from a list of measured and predicted phases of these elements, in the same method. Most of those were relaxed by a learned potential and then loosely by DFT, which in a few left the potential's cell as it was.", "The energies of the metals with a U, and of O₂, F₂ and Cl₂, each have a shift that is fitted to measured formation enthalpies.", "The formation energy is relative to Ni's fitted energy, Cr's fitted energy, trigonal Te and O₂'s fitted energy.", "Our list of phases has no other structure of this formula, so none was compared.", "r²SCAN+U can choose the wrong magnetic order, or give one to a crystal that really has none."], "caution": "Some of these results are doubtful; see the notes after them.", "values": {"formation_energy_eV_per_atom": -1.447, "energy_above_hull_meV_per_atom": 78, "band_gap_eV": 0.0, "states_at_fermi_level_per_eV_per_atom": 0.04, "unenhanced_sommerfeld_coefficient_mJ_per_K2_per_mol_of_atoms": 0.09, "density_g_per_cm3": 5.82, "volume_Å3_per_atom": 10.59, "magnetic_order": "ferrimagnetic", "kind_of_order_is_decided_in_this_method": true, "net_moment_μB_per_formula_unit": 0.0, "formation_energy_with_spin_orbit_eV_per_atom": -1.439, "band_gap_with_spin_orbit_eV": 0.0, "states_at_fermi_level_with_spin_orbit_per_eV_per_atom": 0.04, "dimensions_of_bonding": 3, "is_polar": false, "nearest_neighbours_Å": {"Cr–O": 1.92, "Te–O": 1.93, "Ni–O": 2.11}, "neighbours": {"Ni": "6 O at 2.11 Å [NiO₆ octahedron]", "Cr": "6 O at 1.92 Å [CrO₆ octahedron, angles 83 to 94°]", "Te": "6 O at 1.93 Å [TeO₆ octahedron, angles 82 to 94°]", "O": "1 Cr at 1.92 Å, 1 Te at 1.93 Å and 1 Ni at 2.11 Å"}, "shortest_distances_of_other_pairs_Å": {"Ni–Cr": 3.63}, "lowest_mixture_of_other_formulas": [{"formula": "NiTeO4", "space_group": "P2_1/c", "share_of_atoms": 0.444, "formation_energy_eV_per_atom": -1.219, "structure_is_from": "the Materials Project"}, {"formula": "Cr2TeO6", "space_group": "P4_2/mnm", "share_of_atoms": 0.333, "formation_energy_eV_per_atom": -1.906}, {"formula": "NiCrO4", "space_group": "Cmcm", "share_of_atoms": 0.222, "formation_energy_eV_per_atom": -1.564, "structure_is_from": "the Materials Project"}], "energy_above_that_mixture_meV_per_atom": 78}, "structure": {"cell": {"a": 5.002, "c": 8.801}, "sites": [["Ni", "2b", 0, 0, 0], ["Cr", "2c", "1/3", "2/3", 0.25], ["Te", "2d", "2/3", "1/3", 0.25], ["O", "12i", 0.0023, 0.3522, 0.1332]], "relaxed_in": "r²SCAN+U (U = 2.4 eV on Ni and 1 eV on Cr)", "before_relaxation": {"source": "a calculated one from the Open Quantum Materials Database", "space_group": "P-31c", "cell": {"a": 5.021, "c": 8.754}, "sites": [["Ni", "2b", 0, 0, 0], ["Cr", "2c", "1/3", "2/3", 0.25], ["Te", "2d", "2/3", "1/3", 0.25], ["O", "12i", 0.002, 0.3504, 0.1309]]}}, "notes_on_the_results": {"notes": ["The states at the Fermi level are averaged over about 0.1 eV. Its bands overlap so little that this average may be what gives it most of them, so they and the Sommerfeld coefficient are only rough.", "Through its 6 O, Ni shares corners with 6 Cr and 6 Te. Through its 6 O, Cr shares edges with 3 Te, and corners with 6 Ni. Through its 6 O, Te shares edges with 3 Cr, and corners with 6 Ni.", "The Cr ions lie on a symmetry axis and, by a rough count from the net moment, may have their d level partly filled, and no run started from a Jahn–Teller distortion that alternates from ion to ion. So r²SCAN+U could have missed a gap that needs such a distortion, or an order of the orbitals or charges.", "Occupations of the d shells' natural orbitals, out of 1 for each spin, with U = 1 eV on Cr and 2.4 eV on Ni: Ni, majority 1.00 × 3, 0.99 × 2 and minority 1.00, 0.99 × 2, 0.12 × 2; Cr, majority 0.97 × 2, 0.39, 0.38 × 2 and minority 0.32 × 2, 0.17, 0.14 × 2.", "The electrons with a U may settle in several states, and this is the lowest that a search found in this cell.", "Any gap is under 0.05 eV, as the valence and conduction bands touch or nearly do. They are at most 0.02 eV apart.", "With spin–orbit coupling any gap is at most 0.01 eV.", "The crystal comes out as a metal with its U, which suits insulators: a U favours moments, and an order of charges or orbitals that would open a gap can be missed."]}, "run_times": {"relaxation_and_ground_state": ["The learned potential PET-OMat, first guess at the structure, which DFT may not use (18 atoms): 8 s on 4 vCPUs (Intel Xeon).", "r²SCAN+U single point, 11 runs (18 atoms): from 9 s (48 k-points, spin-polarised, light settings) to 53 s (75 k-points, spin-polarised) on 4 vCPUs (AMD EPYC), summing to 3.8 min.", "r²SCAN+U single point, 19 runs (spin-polarised): from 7 s (18 atoms, 192 k-points, light settings) to 83 s (36 atoms, 300 k-points) on 16 vCPUs (AMD EPYC), summing to 7.3 min.", "r²SCAN+U search for the lowest filling of the orbitals, 2 runs (18 atoms, 18 k-points, spin-polarised, light settings): 11 s to 2.1 min each on 4 vCPUs (AMD EPYC).", "r²SCAN+U relaxation, 2 runs (spin-polarised): 23 s (18 atoms, 320 k-points, 6 steps) and 46 s (36 atoms, 54 k-points, 9 steps) on 16 vCPUs (AMD EPYC).", "r²SCAN+U single point with band energies, 3 runs (18 atoms, 600 k-points, spin-polarised): from 26 s (bands at 9 k-points) to 51 s (bands at 473 k-points) on 16 vCPUs (AMD EPYC), summing to 1.8 min.", "r²SCAN+U single point with density of states (18 atoms, 144 k-points, 1,152-point k-mesh for the density of states, spin-polarised): 32 s on 16 vCPUs (AMD EPYC).", "r²SCAN+U+SOC single point with density of states (18 atoms, 144 k-points, 1,152-point k-mesh for the density of states): 4.1 min on 16 vCPUs (AMD EPYC).", "r²SCAN+U+SOC single point with band energies (18 atoms, 144 k-points, bands at 13 k-points): 2.9 min on 16 vCPUs (AMD EPYC).", "Together these used 5.1 vCPU-hours."]}}